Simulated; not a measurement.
{"series": "the step X–H + H in a bond of the channel → bare X + H₂, in a cell of charge +1 (X is the site's own atom), at the dangling bonds in a stack of SiO₂ on the polar faces of 4H-SiC (model 3)", "what_changes": "the site", "about": "These values are gathered from the members' own records, and the series may have further members that aren't given here. A pair of members is compared in the methods that have both. The methods disagree on it if two put it in opposite orders, each by more than any stated margin, and it's otherwise too close to tell if one is within that margin. Signs are counted likewise. A percentage is null where the mean size is within the margin. Agreement between methods doesn't show that they're right.", "quantities": [{"quantity": "the barrier from the start, in eV", "methods_and_checks": ["Plane-wave PAW DFT, with waves that fade out about a cutoff of 510 eV and end at 561, the one k-point (¼, ¼, ¼) and 0.01 eV of Gaussian smearing. A learned potential proposed each route, and r²SCAN and HSE06 each relaxed its ends and its elastic band, unless a member's note says otherwise. The other hybrids are single points on HSE06's path, and the other functionals on r²SCAN's. Each member has its own lowest route, so the partner atoms can differ, as well as what the series changes. A route has a start and an end. Each is this route's own local minimum, with the reactants or the products side by side, and their lowest form can lie well under it. A site alone was relaxed once from the clean stack's structure, with no search for lower forms. Against 10 measured activation energies of H₂'s reaction with dangling bonds and of the H's loss, with zero-point terms, HSE06 was 0.35 eV off on average (16% of their size). That missed our marks, but beat predicting no change between like cases. The others' mean misses were: HISS 0.36 eV (17%), r²SCAN 0.39 eV (18%). At the Si and Ge of a channel, its barriers counted from H₂ in the gas were on average 0.33 eV too low (21%), and its energies to free an H atom 0.48 eV too high (18%). Some of the measured barriers count from H₂ dissolved in the oxide, which could move that first error by 0.1 eV (6%) either way. Those are all in Si, SiGe, SiC or SiO₂, and no other material's, passivant's or step's energy was checked. For SiO₂ on the polar faces of 4H-SiC (model 3), the HSE06 barrier for holes from 4H-SiC into amorphous SiO₂, at its (0001) face, is 0.30 eV (11%) under the median of 4 laboratories' measurements, which span 1.1 eV. For SiO₂ on the polar faces of 4H-SiC (model 3), the HSE06 barrier for electrons from the valence edge of 4H-SiC into amorphous SiO₂, at its (0001) face, is 1.05 eV (18%) under one laboratory's measurement."], "members": [{"member": "a dangling bond on C, backed by three Si, at H188, 0.8 Å into the 4H-SiC from interface 2, the C face, (000-1), of 4H-SiC under SiO₂", "note": "In HSE06 and r²SCAN H282 starts on C3 alone, and not midway in a bond. In r²SCAN the path from the end has to climb at least 0.81 eV out of a well past the top, which is more than its barrier. So no rate is given that way. In r²SCAN the path passes a well of at least 0.81 eV, so it is more than one step, and only one of its tops was climbed.", "HSE06": 2.45, "HISS": 2.58, "r²SCAN": 2.21}, {"member": "a dangling bond on Si, backed by three C, at H183, 0.6 Å into the 4H-SiC from interface 1, the Si face, (0001), of 4H-SiC under SiO₂", "HSE06": 1.1, "HISS": 1.28, "r²SCAN": 1.14}], "agreement": {"margin": 0.05, "all methods": {"on_each_member's_sign": {"agree": 2, "disagree": 0}, "on_each_pair's_order": {"agree": 1, "disagree": 0}}, "HISS against HSE06": {"on_each_member's_sign": {"agree": 2, "disagree": 0}, "on_each_pair's_order": {"agree": 1, "disagree": 0}, "mean_difference": 0.155, "mean_absolute_difference_as_percent_of_the_mean_size": 8.7, "mean_absolute_difference_in_changes_between_members_as_percent_of_their_mean_size": 3.7}, "r²SCAN against HSE06": {"on_each_member's_sign": {"agree": 2, "disagree": 0}, "on_each_pair's_order": {"agree": 1, "disagree": 0}, "mean_difference": -0.1, "mean_absolute_difference_as_percent_of_the_mean_size": 7.9, "mean_absolute_difference_in_changes_between_members_as_percent_of_their_mean_size": 20.7}}}, {"quantity": "the reverse barrier, in eV", "methods_and_checks": ["Plane-wave PAW DFT, with waves that fade out about a cutoff of 510 eV and end at 561, the one k-point (¼, ¼, ¼) and 0.01 eV of Gaussian smearing. A learned potential proposed each route, and r²SCAN and HSE06 each relaxed its ends and its elastic band, unless a member's note says otherwise. The other hybrids are single points on HSE06's path, and the other functionals on r²SCAN's. Each member has its own lowest route, so the partner atoms can differ, as well as what the series changes. A route has a start and an end. Each is this route's own local minimum, with the reactants or the products side by side, and their lowest form can lie well under it. A site alone was relaxed once from the clean stack's structure, with no search for lower forms. Against 10 measured activation energies of H₂'s reaction with dangling bonds and of the H's loss, with zero-point terms, HSE06 was 0.35 eV off on average (16% of their size). That missed our marks, but beat predicting no change between like cases. The others' mean misses were: HISS 0.36 eV (17%), r²SCAN 0.39 eV (18%). At the Si and Ge of a channel, its barriers counted from H₂ in the gas were on average 0.33 eV too low (21%), and its energies to free an H atom 0.48 eV too high (18%). Some of the measured barriers count from H₂ dissolved in the oxide, which could move that first error by 0.1 eV (6%) either way. Those are all in Si, SiGe, SiC or SiO₂, and no other material's, passivant's or step's energy was checked. For SiO₂ on the polar faces of 4H-SiC (model 3), the HSE06 barrier for holes from 4H-SiC into amorphous SiO₂, at its (0001) face, is 0.30 eV (11%) under the median of 4 laboratories' measurements, which span 1.1 eV. For SiO₂ on the polar faces of 4H-SiC (model 3), the HSE06 barrier for electrons from the valence edge of 4H-SiC into amorphous SiO₂, at its (0001) face, is 1.05 eV (18%) under one laboratory's measurement."], "members": [{"member": "a dangling bond on C, backed by three Si, at H188, 0.8 Å into the 4H-SiC from interface 2, the C face, (000-1), of 4H-SiC under SiO₂", "note": "In HSE06 and r²SCAN H282 starts on C3 alone, and not midway in a bond. In r²SCAN the path from the end has to climb at least 0.81 eV out of a well past the top, which is more than its barrier. So no rate is given that way. In r²SCAN the path passes a well of at least 0.81 eV, so it is more than one step, and only one of its tops was climbed.", "HSE06": 0.23, "HISS": 0.18, "r²SCAN": 0.47}, {"member": "a dangling bond on Si, backed by three C, at H183, 0.6 Å into the 4H-SiC from interface 1, the Si face, (0001), of 4H-SiC under SiO₂", "HSE06": 1.06, "HISS": 1.12, "r²SCAN": 1.05}], "agreement": {"margin": 0.05, "all methods": {"on_each_member's_sign": {"agree": 2, "disagree": 0}, "on_each_pair's_order": {"agree": 1, "disagree": 0}}, "HISS against HSE06": {"on_each_member's_sign": {"agree": 2, "disagree": 0}, "on_each_pair's_order": {"agree": 1, "disagree": 0}, "mean_difference": 0.005, "mean_absolute_difference_as_percent_of_the_mean_size": 8.5, "mean_absolute_difference_in_changes_between_members_as_percent_of_their_mean_size": 13.3}, "r²SCAN against HSE06": {"on_each_member's_sign": {"agree": 2, "disagree": 0}, "on_each_pair's_order": {"agree": 1, "disagree": 0}, "mean_difference": 0.115, "mean_absolute_difference_as_percent_of_the_mean_size": 19.4, "mean_absolute_difference_in_changes_between_members_as_percent_of_their_mean_size": 30.1}}}, {"quantity": "the reaction energy, in eV", "methods_and_checks": ["Plane-wave PAW DFT, with waves that fade out about a cutoff of 510 eV and end at 561, the one k-point (¼, ¼, ¼) and 0.01 eV of Gaussian smearing. A learned potential proposed each route, and r²SCAN and HSE06 each relaxed its ends and its elastic band, unless a member's note says otherwise. The other hybrids are single points on HSE06's path, and the other functionals on r²SCAN's. Each member has its own lowest route, so the partner atoms can differ, as well as what the series changes. A route has a start and an end. Each is this route's own local minimum, with the reactants or the products side by side, and their lowest form can lie well under it. A site alone was relaxed once from the clean stack's structure, with no search for lower forms. Against 10 measured activation energies of H₂'s reaction with dangling bonds and of the H's loss, with zero-point terms, HSE06 was 0.35 eV off on average (16% of their size). That missed our marks, but beat predicting no change between like cases. The others' mean misses were: HISS 0.36 eV (17%), r²SCAN 0.39 eV (18%). At the Si and Ge of a channel, its barriers counted from H₂ in the gas were on average 0.33 eV too low (21%), and its energies to free an H atom 0.48 eV too high (18%). Some of the measured barriers count from H₂ dissolved in the oxide, which could move that first error by 0.1 eV (6%) either way. Those are all in Si, SiGe, SiC or SiO₂, and no other material's, passivant's or step's energy was checked. For SiO₂ on the polar faces of 4H-SiC (model 3), the HSE06 barrier for holes from 4H-SiC into amorphous SiO₂, at its (0001) face, is 0.30 eV (11%) under the median of 4 laboratories' measurements, which span 1.1 eV. For SiO₂ on the polar faces of 4H-SiC (model 3), the HSE06 barrier for electrons from the valence edge of 4H-SiC into amorphous SiO₂, at its (0001) face, is 1.05 eV (18%) under one laboratory's measurement."], "members": [{"member": "a dangling bond on C, backed by three Si, at H188, 0.8 Å into the 4H-SiC from interface 2, the C face, (000-1), of 4H-SiC under SiO₂", "note": "In HSE06 and r²SCAN H282 starts on C3 alone, and not midway in a bond. In r²SCAN the path from the end has to climb at least 0.81 eV out of a well past the top, which is more than its barrier. So no rate is given that way. In r²SCAN the path passes a well of at least 0.81 eV, so it is more than one step, and only one of its tops was climbed.", "HSE06": 2.22, "HISS": 2.4, "r²SCAN": 1.75}, {"member": "a dangling bond on Si, backed by three C, at H183, 0.6 Å into the 4H-SiC from interface 1, the Si face, (0001), of 4H-SiC under SiO₂", "HSE06": 0.05, "HISS": 0.16, "r²SCAN": 0.09}], "agreement": {"margin": 0.05, "all methods": {"on_each_member's_sign": {"agree": 1, "disagree": 0, "too_close_to_tell": 1}, "on_each_pair's_order": {"agree": 1, "disagree": 0}}, "HISS against HSE06": {"on_each_member's_sign": {"agree": 1, "disagree": 0, "too_close_to_tell": 1}, "on_each_pair's_order": {"agree": 1, "disagree": 0}, "mean_difference": 0.145, "mean_absolute_difference_as_percent_of_the_mean_size": 12.8, "mean_absolute_difference_in_changes_between_members_as_percent_of_their_mean_size": 3.2}, "r²SCAN against HSE06": {"on_each_member's_sign": {"agree": 1, "disagree": 0, "too_close_to_tell": 1}, "on_each_pair's_order": {"agree": 1, "disagree": 0}, "mean_difference": -0.215, "mean_absolute_difference_as_percent_of_the_mean_size": 22.5, "mean_absolute_difference_in_changes_between_members_as_percent_of_their_mean_size": 23.5}}}]}